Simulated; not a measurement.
{"fragment": "Cu(cyclo[CH2CH2CHCHCH2CHCHCH])(hfac)", "formula": "CuC13H12O2F6", "abbreviations": {"hfac": "hexafluoroacetylacetonate, C5HO2F6"}, "face": "θ-CuAl₂(101)", "about": "Part of a network of reactions for the thermal atomic layer deposition of CuAl2 on itself. The slab was cut from the crystal at rev-vdW-DF2's lattice (a = 6.044, c = 4.870 Å), and is 6.3 Å thick, with its lowest 42% of atoms held and Al and Cu outermost. In rev-vdW-DF2 its surface energy is 20% above that of the lowest face that was tried, (001), at chemical potentials midway between those of the film's equilibria with its two neighbouring solids. In rev-vdW-DF2's tests of this slab with Cl, CO and an adatom, a finer k-mesh than the energies' moved an energy of adsorption by up to 0.03 eV (2.5%), a wider cell (where the site was the same) by 0.01 eV (1.1%), and more held layers by 0.11 eV (10.4%), where the percentages are of those energies' mean size. By rev-vdW-DF2's static energies this ending would take up more Al even at the film's Al-poor limit, so a lone fragment here binds to a face that would probably be partly covered. The film is taken to be this form of the crystal, though it may grow in another, or be amorphous.", "method": "Plane-wave PAW DFT. rev-vdW-DF2 made the structures and vibrations, from starts that learned potentials proposed, and r²SCAN+rVV10, optB88-vdW and RPBE are single points on those structures. optB88-vdW is close kin to rev-vdW-DF2, so their agreement shows little, and RPBE has no dispersion, so it binds large fragments too weakly. A star marks what is adsorbed. Each fragment is alone in its cell on a clean face, where a film that grows is crowded and rough. Energies are electronic, with no zero-point energy unless they say so. The slab is Al64Cu32, with its lowest 40 atoms held, in a cell of 1.88 nm² by 25 Å, with a dipole correction. Its k-mesh is 2×2 shifted for structures and 2×2 shifted for energies, which are extrapolated from a Gaussian smearing of 0.2 eV. Each energy had a search for lower electronic states. rev-vdW-DF2's also tested for a magnet, and the other methods have spin only where it found one. Free molecules and solids were relaxed in rev-vdW-DF2 too, in cells and meshes of their own, and each method has one cutoff for them and the slab. Atoms count as bonded within 1.22 times the sum of their covalent radii plus 0.1 Å, and hollows of different stacking aren't told apart. Wavenumbers are with the slab held still, so by the reduced mass the stretch of a bond to one of its atoms is too low, by up to about half where that atom is much the lighter.", "search": "The learned potential PET-MAD relaxed 112 starts, which were made by docking it at random sites. It then tried 96 changes to the lowest. Another learned potential relaxed 144 more starts. DFT relaxed 4 of the proposed structures.", "known_errors": ["Against 9 binding energies of H, O and small molecules on Ru, Rh and Ir, derived from measurements, the mean absolute error was 0.33 eV (29% of the mean size) in rev-vdW-DF2, 0.49 (43%) in r²SCAN+rVV10, 0.33 (29%) in optB88-vdW and 0.29 (25%) in RPBE. In rev-vdW-DF2, all of them were too strong. RPBE's error is mostly that of NH₃ and two alkanes, which it binds too weakly or not at all. In rev-vdW-DF2, 7 differences between them of over 0.2 eV (0.61 on average) were 25% off, and 100% had the right sign. So rev-vdW-DF2 missed our pass mark (0.2 eV and 25%, with differences under 50% off and 85% right in sign). Trends between faces are barely tested. No measured case had a halogen, a precursor or a large ligand, or was on Mo or a compound.", "In all 26 whole reactions that were checked against tabulated enthalpies (of metal halides, carbonyls and RuO₄), all four methods put the way from the gaseous precursor to the film too far uphill, by a mean 1.6 to 1.9 eV a molecule (47% to 57% of the mean size). Their spread doesn't show this error, and how it's shared among the steps is unknown.", "A random 75 early fragments were searched again, about three times as hard and from another seed. In rev-vdW-DF2 that found a state over 0.1 eV lower (3% of a mean formation energy) in 6 of them, by at most 0.8 eV. The larger ones among them had had about 50 to 65 starts on PET-MAD, where later ones have 112."], "first_starts_that_became_something_else_on_PET-MAD": {"Cu(cyclo[CH2CH2CHCHCH2CHCHCH])* + hfac*": 20, "Cu(cyclo[CH2CH2CHCHCH2CHCHCH])(CF2C(O)CHC(CF3)O)* + F*": 6, "Cu(cyclo[CH2CH2CHCHCH2CHCHCH])(CF3C(O)CHC(CF)O)* + 2 F*": 5, "Cu(hfac)* + cyclo[CH2CH2CHCHCH2CHCHCH]*": 3, "others": 7}, "formation_energy_eV": {"reaction": "Cu(solid) + 13 CH4(g) + 2 H2O(g) + 6 HF(g) → Cu(cyclo[CH2CH2CHCHCH2CHCHCH])(hfac)* + 25 H2(g)", "rev-vdW-DF2": 15.88, "r²SCAN+rVV10": 17.27, "optB88-vdW": 15.23, "RPBE": 21.27, "range": "6.04 eV, 35% of their mean size (2.04 eV without RPBE)", "signs": "agree"}, "in_rev-vdW-DF2": {"bonded": "Cu to 2 Al and 1 Cu; C to 1 Al; O to 1 Al (×2); C to 1 Cu", "bonds_to_the_slab_Å": {"Cu1–Cu(s)": [2.45], "Cu1–Al(s)": [2.56, 2.57], "C4–Al(s)": [2.08], "O21–Al(s)": [1.76], "C22–Cu(s)": [2.04], "O26–Al(s)": [1.78]}, "own_bonds_Å": {"C2–C4": 1.47, "C4–C6": 1.54, "C6–C9": 1.51, "C9–C11": 1.34, "C11–C13": 1.49, "C13–C16": 1.53, "Cu1–C19": 2.28, "C2–C19": 1.38, "C16–C19": 1.51, "O21–C22": 1.44, "C22–C23": 1.5, "C23–C25": 1.37, "C25–O26": 1.31, "C25–C27": 1.53, "C27–F28": 1.36, "C27–F29": 1.35, "C27–F30": 1.35, "C22–C31": 1.53, "C31–F32": 1.36, "C31–F33": 1.36, "C31–F34": 1.37}, "bader_charge_e": -2.72, "bader_charges_e": {"Cu1": -0.04, "C2": -0.08, "C4": -0.53, "C6": 0.05, "C9": -0.08, "C11": -0.06, "C13": 0.04, "C16": 0.06, "C19": -0.12, "O21": -1.29, "C22": 0.33, "C23": -0.09, "C25": 0.67, "O26": -1.35, "C27": 1.74, "F28": -0.64, "F29": -0.62, "F30": -0.64, "C31": 1.67, "F32": -0.62, "F33": -0.65, "F34": -0.67}, "work_function_eV": {"clean": 4.58, "with_it": 4.5}, "d_band_centre_of_the_bonded_atoms_when_clean_eV": -3.3, "largest_move_of_a_slab_atom_Å": 0.34, "poses_and_their_eV_above_it_on_the_structures_mesh": [["Cu to 2 Al and 1 Cu; C to 1 Al; O to 1 Al (×2); C to 1 Cu", 0.0], ["Cu to 2 Al and 1 Cu; C to 1 Al (×2); O to 1 Al (×2)", 0.06], ["Cu to 2 Al and 1 Cu; C to 1 Al (×2); O to 1 Al (×2)", 0.23]], "structure_Å": "Cu1 0.00 0.00 1.52; C2 0.22 2.18 2.62; H3 -0.84 2.32 2.35; C4 1.10 3.26 2.14; H5 0.53 4.20 2.31; C6 2.49 3.41 2.78; H7 2.85 4.42 2.54; H8 2.37 3.40 3.88; C9 3.54 2.43 2.35; H10 4.33 2.86 1.73; C11 3.69 1.12 2.63; H12 4.58 0.64 2.18; C13 2.88 0.18 3.46; H14 2.54 -0.66 2.80; H15 3.58 -0.30 4.17; C16 1.69 0.73 4.24; H17 2.03 1.57 4.86; H18 1.38 -0.06 4.94; C19 0.45 1.12 3.46; H20 -0.46 0.67 3.86; O21 -2.86 1.27 1.56; C22 -3.15 -0.14 1.61; C23 -2.07 -0.83 2.39; H24 -1.83 -0.34 3.33; C25 -1.74 -2.16 2.34; O26 -2.09 -3.07 1.46; C27 -0.89 -2.80 3.44; F28 -0.41 -1.89 4.33; F29 -1.62 -3.70 4.13; F30 0.18 -3.46 2.93; C31 -4.44 -0.29 2.41; F32 -4.32 0.16 3.70; F33 -4.84 -1.59 2.50; F34 -5.48 0.41 1.88; Al(s) -0.95 -0.43 -0.82; Cu(s) 1.19 0.92 -0.41; Al(s) 1.49 -1.48 0.05; Al(s) 1.11 3.51 0.07; Al(s) -3.20 2.04 0.02; Cu(s) -3.48 -0.69 -0.33; Al(s) -2.92 -3.03 -0.12"}, "run_times": ["a search for a fragment's poses with the learned potential PET-MAD (130 atoms): 2,054 s on 16 vCPUs (AMD EPYC).", "relaxations with a learned potential, and not DFT (130 atoms): 35 s on one shared H100.", "rev-vdW-DF2 relaxation of a slab, 5 runs (96 to 130 atoms): 142 to 634 s each on 16 vCPUs (AMD EPYC, Intel Xeon).", "rev-vdW-DF2 single point on a slab, with a search for lower electronic states, 4 runs (96 to 130 atoms): 40 to 334 s each on 16 vCPUs (AMD EPYC, Intel Xeon).", "r²SCAN+rVV10 single point on a slab, with a search for lower electronic states, 2 runs (96 to 130 atoms): 136 to 580 s each on 16 vCPUs (Intel Xeon).", "optB88-vdW single point on a slab, with a search for lower electronic states, 2 runs (96 to 130 atoms): 31 to 69 s each on 16 vCPUs (AMD EPYC, Intel Xeon).", "RPBE single point on a slab, with a search for lower electronic states, 2 runs (96 to 130 atoms): 27 to 50 s each on 16 vCPUs (AMD EPYC).", "rev-vdW-DF2 force constants of an adsorbate by finite differences in the DFT code, 6 runs (130 atoms): 833 to 2,453 s each on 16 vCPUs (AMD EPYC, Intel Xeon)."]}